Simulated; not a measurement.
{"material": "amorphous SiO₂/largely crystalline HfO₂ with an oxide layer of 75% Sc and 25% Gd", "family": "dipole layers between amorphous silica and largely crystalline hafnia", "design": {"dopant": "Sc", "codopant": "Gd", "share": 25}, "added_cations_1e14_per_cm2": {"Gd": 1.81, "Sc": 5.44}, "method": "Learned potentials made this structure. NEP89 quenched the two films, and PET-MAD relaxed them, and then, with every mass set to 25 u, melted the middle of the stack at 5000 K, held it at 3200 K for 4.5 ps, cooled it to 1400 K in 9 ps and then to 100 K, and relaxed it. r²SCAN in VASP at 420 eV (PAW, Γ point, dipole correction) then relaxed it for up to 12 steps, towards 0.12 eV/Å. Atoms tagged 0 stayed where the potentials put them, and those tagged 2 moved as one body. A threshold shift is the vacuum step of a blank, which is the same stack with a layer of HfO₂, less this stack's. The learned potential is poor for open 4f shells, so it melted Y in place of Gd, and only the DFT relaxation tells the two apart. There Gd is trivalent, with its 4f electrons held in the core, so their levels are left out of the gap. Our DFT code has no PAW file of Eu, Gd or Yb with 4f in the core, so VASP calculated these cells. The undoped ones are our DFT code's.", "check_against_measurements": "This method missed its check: for six elements, differences between mean shifts were 0.32 V off, where 0.25 was allowed and predicting no change gives 0.44. That supports a large change's direction, and not its size. The other quantities are unchecked. Measured with Gd alone, in other stacks: about −0.35 V from a cap of unknown dose, though +0.11 V without the gate's silicon overlayer (Caraveo-Frescas et al., Applied Physics Letters, 2012). Measured with Sc alone, in other stacks: −0.05 V for a whole film of its oxide, with fixed charge taken out (Adachi et al., ECS Transactions 11(4), 157, 2007).", "limits": "There is no silicon channel, gate metal or fixed charge, and the layer was put at the interface by hand. The potentials have no explicit long-range electrostatics. PET-MAD's energies favour large dipoles more than r²SCAN's do, so it probably exaggerates differences between layers. The slab's free faces can set its gap. The melt's height is fixed by an assumed volume for each oxide, which the added thickness mostly repeats.", "note": "This is one small glass. Its step scatters from glass to glass by 0.6 to 1.2 V, depending on the layer, so only the mean of many is a prediction. A state's shares are of its weight inside VASP's PAW spheres, and another division would give other shares.", "zero_of_the_shifts": "The blank only adds HfO₂ to HfO₂, which should shift nothing, yet its vacuum step lies 0.26 ± 0.05 V from that of the stack with no layer, for an unknown cause. So the zero of these shifts is unsure by about that much, and those from the blank were mostly more negative than the measured ones.", "threshold_shift_of_all_cells_V": {"mean": -0.302, "standard_error": 0.073, "cells": 128, "mean_from_the_stack_with_no_layer": -0.037}, "r2SCAN": {"vacuum_step_hafnia_less_silica_eV": -1.596, "slab_gap_eV": 3.969, "highest_filled_state_shares": {"O": 0.93, "Si": 0.01, "Hf": 0.03, "Gd": 0.01, "Sc": 0.03}, "lowest_empty_state_shares": {"O": 0.07, "Si": 0.0, "Hf": 0.24, "Gd": 0.0, "Sc": 0.69}, "threshold_shift_V": -0.085, "largest_force_left_eV_per_angstrom": 0.264, "dopants": {"Gd": {"effective_coordination_number": 5.08, "oxygen_bond_angstrom": 2.271, "share_of_its_oxygens_on_Si": 0.45, "share_of_its_oxygens_on_Hf": 0.73}, "Sc": {"effective_coordination_number": 4.56, "oxygen_bond_angstrom": 2.062, "share_of_its_oxygens_on_Si": 0.45, "share_of_its_oxygens_on_Hf": 0.59}}, "Si_O_Si_bridges": 40, "oxygens_on_one_Si": 16, "O_O_bonds": 0}, "structure_from_the_learned_potentials": {"cell_angstrom": [10.5, 10.5, 29.0], "elements": "O O Si O O Si O Si Si O O O Si O O O O O O O O O O Si O O O O O Si Si O Si Si O O O O Si O O O O Si Si O Si Si Si O O Si Si O Si O O O Si O O O Si O Si O O Si O O O Si O O Hf O O O Hf O Hf O O O O O O Hf O O Hf O O O O O Hf O Hf O Hf O Hf O Hf Hf O Hf Hf Hf O Hf O O Hf O O Hf O Hf O Hf O O O O O O O O Hf Hf O Hf O O O O Hf O Hf O O O Gd O Sc O Sc O O O O O O O Gd Sc O O Sc Sc Sc O", "tags": "10111001000001111011110001100110010111100010001010000010110100100001101012122121121112211211112112221122221222212121212211221221111211122221121211111111111111111111", "positions_angstrom": [[7.206, 8.589, 11.587], [4.267, 9.809, 8.8], [2.184, 1.231, 11.868], [10.147, 4.019, 13.761], [4.964, 3.92, 15.856], [1.011, 0.326, 6.753], [6.202, 9.382, 6.88], [7.27, 1.726, 13.222], [4.406, 6.244, 7.221], [1.91, 1.123, 5.651], [3.037, 5.492, 7.612], [6.726, 3.792, 5.192], [10.164, 8.204, 6.64], [1.035, 6.376, 10.017], [0.997, 2.315, 12.022], [1.618, 10.369, 12.511], [8.192, 1.977, 14.499], [7.624, 4.59, 7.61], [2.475, 8.589, 10.095], [9.355, 7.441, 16.051], [3.628, 1.753, 12.417], [2.69, 0.717, 10.351], [8.337, 10.475, 7.87], [10.288, 6.881, 9.181], [7.386, 8.302, 8.918], [2.039, 4.02, 9.425], [8.812, 10.169, 10.379], [5.408, 3.419, 7.474], [9.9, 5.67, 8.175], [2.31, 9.212, 13.436], [6.106, 7.529, 12.153], [10.489, 1.35, 7.458], [3.357, 1.663, 6.178], [1.981, 5.2, 10.537], [8.288, 2.269, 6.538], [1.53, 4.776, 12.011], [3.383, 6.041, 10.758], [1.4, 9.094, 14.726], [8.207, 8.651, 10.308], [9.252, 4.658, 5.688], [2.946, 2.609, 7.459], [0.332, 9.541, 6.027], [4.758, 8.167, 11.324], [2.288, 4.052, 7.787], [7.985, 3.82, 6.22], [8.599, 2.178, 9.174], [8.012, 1.142, 10.397], [4.647, 9.438, 7.259], [2.728, 9.972, 9.305], [0.233, 6.815, 6.005], [1.908, 10.267, 7.977], [6.268, 4.406, 8.463], [8.918, 1.454, 7.776], [4.84, 5.424, 5.856], [1.859, 6.256, 16.534], [10.433, 8.205, 8.254], [2.386, 7.804, 12.563], [6.24, 3.874, 9.956], [7.622, 9.087, 7.533], [9.278, 7.422, 10.354], [4.16, 0.255, 6.406], [5.475, 5.844, 8.43], [1.084, 3.62, 13.054], [4.175, 7.852, 7.012], [10.364, 5.351, 6.643], [8.543, 8.26, 6.48], [1.026, 4.237, 6.786], [3.211, 7.617, 11.189], [4.454, 4.84, 13.422], [4.233, 2.712, 5.262], [8.234, 1.772, 11.887], [5.255, 3.833, 5.877], [6.445, 0.824, 10.262], [6.753, 0.704, 23.748], [6.897, 2.271, 19.631], [6.756, 4.204, 23.758], [1.502, 0.702, 23.748], [7.558, 7.955, 18.582], [2.797, 9.445, 23.379], [0.278, 0.742, 20.172], [6.862, 6.069, 19.625], [9.523, 2.452, 21.989], [7.813, 0.369, 19.062], [0.543, 2.421, 18.052], [6.388, 0.317, 13.344], [9.194, 7.704, 23.8], [6.801, 5.951, 21.796], [4.656, 4.251, 17.832], [5.858, 2.549, 17.995], [6.798, 9.454, 21.791], [1.772, 6.176, 19.738], [3.279, 2.942, 18.514], [0.386, 7.617, 20.207], [5.154, 7.792, 16.091], [6.802, 2.461, 21.794], [3.426, 5.741, 16.491], [9.925, 4.212, 18.396], [1.55, 5.948, 21.796], [2.8, 2.448, 23.382], [6.754, 7.705, 23.75], [6.514, 9.412, 19.592], [5.925, 4.232, 19.977], [8.049, 9.451, 23.375], [4.27, 9.447, 21.989], [0.136, 0.702, 22.275], [8.05, 2.45, 23.379], [5.86, 6.041, 17.82], [8.05, 5.951, 23.381], [2.798, 5.946, 23.384], [0.135, 7.701, 22.275], [3.943, 7.698, 23.806], [5.481, 9.615, 14.907], [3.948, 4.197, 23.808], [6.099, 2.852, 13.047], [5.384, 7.699, 22.278], [0.112, 9.511, 18.161], [4.272, 5.949, 21.996], [7.346, 7.606, 16.59], [1.501, 7.698, 23.751], [0.139, 4.202, 22.279], [3.586, 5.684, 19.031], [1.374, 9.398, 19.668], [9.194, 0.699, 23.8], [9.521, 9.452, 21.983], [2.165, 7.797, 16.996], [3.942, 0.693, 23.802], [1.552, 2.458, 21.795], [5.026, 9.313, 18.25], [0.715, 4.236, 20.077], [5.522, 0.747, 20.14], [4.101, 7.465, 17.927], [5.389, 4.201, 22.282], [2.824, 8.006, 19.508], [1.737, 2.251, 19.603], [0.932, 5.992, 15.266], [4.274, 2.451, 21.995], [1.548, 9.449, 21.792], [9.198, 4.199, 23.802], [5.384, 0.699, 22.276], [5.612, 7.619, 20.217], [9.448, 5.558, 15.1], [1.505, 4.201, 23.757], [8.641, 5.499, 19.103], [9.522, 5.951, 21.992], [5.022, 0.105, 11.601], [5.793, 7.709, 13.706], [9.871, 2.307, 15.276], [9.962, 0.595, 16.236], [5.626, 4.366, 11.759], [2.615, 0.454, 19.17], [9.472, 4.077, 16.38], [7.256, 9.368, 15.828], [2.078, 3.192, 14.252], [3.873, 9.649, 13.545], [1.034, 5.604, 17.853], [8.692, 2.74, 18.962], [4.363, 0.915, 17.906], [9.649, 0.832, 18.302], [7.392, 5.933, 15.282], [4.589, 0.616, 15.805], [4.151, 3.022, 14.221], [0.142, 9.101, 16.202], [5.224, 5.858, 14.976], [6.529, 6.05, 11.8]]}, "structure_after_r2SCAN": {"cell_angstrom": [10.5, 10.5, 29.0], "elements": "O O Si O O Si O Si Si O O O Si O O O O O O O O O O Si O O O O O Si Si O Si Si O O O O Si O O O O Si Si O Si Si Si O O Si Si O Si O O O Si O O O Si O Si O O Si O O O Si O O Hf O O O Hf O Hf O O O O O O Hf O O Hf O O O O O Hf O Hf O Hf O Hf O Hf Hf O Hf Hf Hf O Hf O O Hf O O Hf O Hf O Hf O O O O O O O O Hf Hf O Hf O O O O Hf O Hf O O O Gd O Sc O Sc O O O O O O O Gd Sc O O Sc Sc Sc O", "tags": "10111001000001111011110001100110010111100010001010000010110100100001101012122121121112211211112112221122221222212121212211221221111211122221121211111111111111111111", "positions_angstrom": [[7.222, 8.616, 11.546], [4.267, 9.809, 8.8], [2.318, 1.193, 11.899], [10.369, 4.003, 13.801], [5.345, 3.807, 15.811], [1.011, 0.326, 6.753], [6.202, 9.382, 6.88], [7.444, 1.653, 13.21], [4.406, 6.244, 7.221], [1.91, 1.123, 5.651], [3.037, 5.492, 7.612], [6.726, 3.792, 5.192], [10.164, 8.204, 6.64], [1.014, 6.347, 10.042], [1.128, 2.263, 12.098], [1.836, 10.324, 12.59], [8.354, 1.938, 14.488], [7.624, 4.59, 7.61], [2.501, 8.577, 10.098], [9.677, 7.384, 16.076], [3.784, 1.711, 12.391], [2.694, 0.706, 10.351], [8.337, 10.475, 7.87], [10.288, 6.881, 9.181], [7.386, 8.302, 8.918], [2.036, 4.003, 9.415], [8.905, 10.147, 10.354], [5.408, 3.419, 7.474], [9.9, 5.67, 8.175], [2.522, 9.145, 13.491], [6.184, 7.468, 12.064], [10.489, 1.35, 7.458], [3.357, 1.663, 6.178], [2.009, 5.188, 10.516], [8.288, 2.269, 6.538], [1.678, 4.73, 12.011], [3.405, 6.038, 10.678], [1.642, 9.023, 14.802], [8.242, 8.656, 10.286], [9.252, 4.658, 5.688], [2.946, 2.609, 7.459], [0.332, 9.541, 6.027], [4.816, 8.101, 11.284], [2.288, 4.052, 7.787], [7.985, 3.82, 6.22], [8.599, 2.178, 9.174], [8.103, 1.12, 10.389], [4.647, 9.438, 7.259], [2.728, 9.969, 9.308], [0.233, 6.815, 6.005], [1.908, 10.267, 7.977], [6.268, 4.406, 8.463], [8.918, 1.454, 7.776], [4.84, 5.424, 5.856], [2.287, 6.199, 16.531], [10.433, 8.205, 8.254], [2.5, 7.764, 12.574], [6.25, 3.803, 9.923], [7.622, 9.087, 7.533], [9.284, 7.412, 10.356], [4.16, 0.255, 6.406], [5.475, 5.844, 8.43], [1.293, 3.587, 13.083], [4.175, 7.852, 7.012], [10.364, 5.351, 6.643], [8.543, 8.26, 6.48], [1.026, 4.237, 6.786], [3.259, 7.589, 11.16], [4.678, 4.789, 13.41], [4.233, 2.712, 5.262], [8.383, 1.74, 11.867], [5.255, 3.833, 5.877], [6.544, 0.792, 10.251], [7.305, 0.643, 23.698], [7.371, 2.221, 19.6], [7.308, 4.143, 23.708], [2.054, 0.641, 23.699], [8.009, 7.892, 18.524], [3.35, 9.384, 23.33], [0.793, 0.676, 20.145], [7.343, 6.001, 19.587], [10.075, 2.391, 21.939], [8.271, 0.32, 19.025], [1.029, 2.394, 18.044], [6.603, 0.223, 13.297], [9.747, 7.643, 23.751], [7.353, 5.89, 21.747], [5.106, 4.189, 17.78], [6.345, 2.528, 17.965], [7.35, 9.393, 21.741], [2.258, 6.125, 19.706], [3.758, 2.898, 18.494], [0.897, 7.575, 20.158], [5.532, 7.715, 16.069], [7.354, 2.399, 21.745], [3.836, 5.624, 16.44], [10.403, 4.155, 18.394], [2.102, 5.887, 21.747], [3.352, 2.387, 23.332], [7.306, 7.644, 23.7], [7.008, 9.344, 19.555], [6.424, 4.172, 19.975], [8.601, 9.39, 23.325], [4.822, 9.386, 21.939], [0.688, 0.641, 22.225], [8.602, 2.389, 23.329], [6.32, 5.962, 17.781], [8.602, 5.89, 23.332], [3.351, 5.885, 23.334], [0.687, 7.64, 22.226], [4.495, 7.637, 23.757], [5.794, 9.495, 14.852], [4.5, 4.135, 23.759], [6.251, 2.752, 13.032], [5.936, 7.637, 22.229], [0.609, 9.51, 18.09], [4.824, 5.887, 21.946], [7.68, 7.53, 16.555], [2.054, 7.637, 23.702], [0.691, 4.14, 22.229], [4.057, 5.625, 18.985], [1.871, 9.345, 19.604], [9.746, 0.637, 23.75], [10.073, 9.391, 21.933], [2.689, 7.7, 17.044], [4.494, 0.632, 23.752], [2.104, 2.397, 21.746], [5.523, 9.232, 18.225], [1.207, 4.182, 20.064], [6.032, 0.686, 20.11], [4.554, 7.404, 17.932], [5.941, 4.139, 22.233], [3.324, 7.948, 19.518], [2.233, 2.198, 19.571], [1.291, 5.963, 15.3], [4.827, 2.39, 21.945], [2.1, 9.388, 21.743], [9.75, 4.138, 23.753], [5.936, 0.637, 22.227], [6.129, 7.556, 20.188], [9.805, 5.556, 15.13], [2.057, 4.14, 23.707], [9.121, 5.442, 19.093], [10.074, 5.89, 21.943], [5.133, 0.02, 11.573], [5.969, 7.595, 13.641], [10.031, 2.321, 15.271], [10.194, 0.638, 16.261], [5.804, 4.297, 11.757], [3.097, 0.405, 19.139], [9.822, 4.08, 16.419], [7.609, 9.257, 15.7], [2.313, 3.168, 14.258], [4.09, 9.538, 13.606], [1.484, 5.535, 17.855], [9.178, 2.693, 18.992], [4.849, 0.852, 17.855], [10.112, 0.827, 18.336], [7.746, 5.893, 15.234], [4.959, 0.518, 15.739], [4.389, 2.951, 14.222], [0.272, 9.158, 16.161], [5.536, 5.79, 14.946], [6.648, 6.026, 11.626]]}, "run_times": ["melt and quench of 2 cells with the learned potential PET-MAD, 64 runs (164 atoms): 2,049 to 6,253 s each on 4 vCPUs (AMD EPYC, Intel Xeon).", "r²SCAN relaxation in VASP, 128 runs (164 atoms): 1,185 to 4,456 s each on 16 vCPUs (AMD EPYC, Intel Xeon).", "HSE06 single point in VASP, 4 runs (164 atoms): 1,251 to 1,996 s each on 16 vCPUs (AMD EPYC, Intel Xeon)."]}